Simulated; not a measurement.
{"formula": "TlBiS2", "space_group": "R-3m", "property": "point defect", "of": {"defect": "Tl vacancy"}, "method": {"name": "HSE06 supercell at one k-point, with the atoms held where r²SCAN+rVV10 left them after a search in PBEsol, and corrected for its size", "program": "VASP 6.6.1, with our DFT code for the band gap and the permittivities, and pydefect 0.10.1 for the correction"}, "notes": ["Charges from +1 to −1 were calculated, in a supercell of 48 atoms whose images lie 11.3 Å apart. There, at one mean-value k-point, away from Γ, VASP relaxed eight defect structures with PBEsol, and then, with r²SCAN+rVV10, the best at each charge that the defect held. A relaxation stops, often at its first step in the second functional, once it is predicted to gain under 4 meV more in the first or 8 meV in the second, and that gain is counted. One that runs out of steps may have up to 50 meV left. The size correction (after Kumagai and Oba) uses a static permittivity of 63 to 101 by axis.", "A shallow level's depth isn't the hybrid's own, since the model takes its mass and permittivity from the study in r²SCAN.", "The remaining notes are on the crystal's structure and ground state.", "The ground state's two gaps alone don't show whether spin–orbit coupling has inverted the bands.", "Without spin–orbit coupling, the gap in r²SCAN+rVV10 of a compound of Pb, Bi or Po can be far wider than the real one, as it is in PbTe and Bi₂Te₃.", "With spin–orbit coupling a gap in r²SCAN+rVV10 is usually too narrow, unless the bands are inverted, so it needn't be nearer the real one than the gap without."], "caution": "Some of these results are doubtful; see the notes after them.", "structure": {"cell": {"a": 4.095, "c": 22.098}, "sites": [["Tl", "3a", 0, 0, 0], ["Bi", "3b", 0, 0, 0.5], ["S", "6c", 0, 0, 0.2376]], "relaxed_in": "r²SCAN+rVV10", "starting_structure": "a measured one from the Crystallography Open Database"}, "values": {"host_band_gap_eV": 0.83, "stable_charges": [0, -1], "transition_levels": [{"charges": "0/-1", "above_valence_band_eV": 0.0, "below_conduction_band_eV": 0.83, "kind": "shallow acceptor"}]}, "ground_state": {"method": "r²SCAN+rVV10", "program": "our DFT code", "energy_above_hull_meV_per_atom": 0, "magnetic_order": "none"}, "notes_on_the_results": {"notes": ["VASP then ran HSE06 on two of the defect's structures and on the perfect cell, with the atoms held. Those are the states that were stable in r²SCAN or might become so, and the hybrid hasn't tested any other charge. The valence-band top is the perfect cell's highest level, moved by r²SCAN's step from its k-point to the true top, and the gap of 0.8 eV is HSE06's by our DFT code. These values leave out spin–orbit coupling, which narrows the ground state's gap by 0.52 eV.", "As the Fermi level rises through the gap, the defect's charge goes from 0 to −1. (0/−1) is shallow: no deeper state of its hole was found, and a hydrogen-like model with a calculated band mass of 0.24 free-electron masses binds it by under 0.01 eV. No positive state was found to be stable in the gap.", "Counting from the valence-band top, the study from r²SCAN+rVV10's energies, in the same gap, has (0/−1) shallow, under 0.01 eV from the valence-band top by a hydrogen-like model.", "At a charge of −1, its 6 nearest S (at first 3.17 Å away) move by under 0.05 Å on average.", "In HSE06 some of the charge is in a band at a charge of 0, so that state is left out.", "These further numbers aren't settled. A state at a charge of 0 isn't counted, since some of the charge is in a band. If it is counted, then by HSE06's own states, at 0 and −1, (0/−1) lies 0.40 eV inside the valence band. The energy of so spread a hole depends on the cell. At its one k-point, the perfect crystal's highest filled level lies 0.55 eV below the valence-band top, and the hole gains up to 0.10 eV by exchange with itself."], "on_the_method": {"known_error": "This sort of defect wasn't checked systematically, but donors' levels deeper than 0.1 eV were 0.3 eV from measured ones on average, and anion vacancies' 0.5 eV."}}, "run_times": {"this_property": ["Our DFT code, r²SCAN single point, 2 runs (4 atoms): 3 s (100 k-points) and 3 s (392 k-points) on 4 vCPUs (AMD EPYC).", "Our DFT code, r²SCAN single point with band energies, 2 runs (4 atoms, 256 k-points): 3 s (bands at 14 k-points) and 5 s (bands at 150 k-points) on 4 vCPUs (AMD EPYC).", "Our DFT code, HSE06 single point with band energies (4 atoms, 196 k-points, bands at 1 k-point): 44 s on 16 vCPUs (Intel Xeon).", "Our DFT code, r²SCAN single point with band energies (4 atoms, 196 k-points, bands at 4 k-points): 7 s on 4 vCPUs (Intel Xeon).", "Our DFT code, r²SCAN DFPT Γ-point phonons, permittivity and Born charges with their ground state (4 atoms, 392 k-points, further k-points of its own for the field's response): 30 s on 16 vCPUs (Intel Xeon).", "Our DFT code, r²SCAN DFPT Γ-point phonons with their ground state (4 atoms, 1,728 k-points): 38 s on 16 vCPUs (Intel Xeon).", "pydefect, finite-size charge corrections, 8 runs: 2 to 4 s each on 4 vCPUs, summing to 22 s.", "Its runs, timed or not, include those on the perfect crystal, and the semilocal search for the defect's structures."]}}